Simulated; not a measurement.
{"formula": "NiV2(NH3)2O6", "space_group": "Pnma", "property": "Bader charges", "method": {"name": "r²SCAN+U (U = 2.4 eV on Ni and 1 eV on V), with Bader's analysis of the density", "program": "our DFT code", "known_error": "In our tests on over 100 crystals, our DFT code's and VASP's mean charges of an element differed by 0.01 e in the median, and by about 0.3 e at most, in perchlorates, where our DFT code's match a calculation with all the electrons."}, "notes": ["Sites are numbered by element in the order of the structure's list, and are given only where an element's atoms differ by 0.05 e or more.", "A Bader charge is not an oxidation state: in a salt it's usually smaller, and in an alloy it also counts how the atoms share the space.", "Our own script averages the atoms' charges, and gives any maximum of the density on a bond between two like atoms of a non-metal or metalloid to those atoms.", "The remaining notes are on the crystal's structure and ground state.", "In our tests on oxides of divalent Mn or Ni, the gap in r²SCAN with a U was mostly too narrow, by up to 1.8 eV.", "r²SCAN+U can choose the wrong magnetic order, or give one to a crystal that really has none."], "caution": "The crystal's structure or ground state is in some doubt; see the notes after the results.", "values": {"mean_charges_e": {"Ni": 1.38, "V": 2.28, "O": -1.03, "N": -1.13, "H": 0.42}, "charges_of_unlike_sites_e": {"O1": -1.13, "O2": -0.97, "O3": -1.0}, "mean_basin_volumes_Å3": {"Ni": 9.0, "V": 7.8, "O": 17.3, "N": 15.1, "H": 3.5}}, "structure": {"cell": {"a": 5.616, "b": 11.029, "c": 12.021}, "sites": [["Ni", "4c", 0.0091, 0.25, 0.0377], ["V", "8d", 0.1826, 0.5295, 0.1637], ["O", "8d", 0.0612, 0.0641, 0.7468], ["O", "8d", 0.1704, 0.6164, 0.053], ["O", "8d", 0.1796, 0.1157, 0.13], ["N", "4c", 0.2319, 0.25, 0.3506], ["N", "4c", 0.2814, 0.25, 0.9227], ["H", "4c", 0.0661, 0.25, 0.3844], ["H", "4c", 0.4521, 0.25, 0.9507], ["H", "8d", 0.2332, 0.6766, 0.3721], ["H", "8d", 0.237, 0.1778, 0.2981]], "relaxed_in": "r²SCAN+U (U = 2.4 eV on Ni and 1 eV on V)", "starting_structure": "a calculated one from the Materials Project"}, "ground_state": {"method": "r²SCAN+U", "program": "our DFT code", "energy_above_hull_meV_per_atom": 22, "magnetic_order": "ferromagnetic", "kind_of_order_is_decided_in_this_method": false}, "notes_on_the_results": {"notes": ["The basins leave out 3% of the cell, where the density is under 0.001 electrons per bohr³.", "The remaining notes are on the crystal's structure and ground state.", "The magnetic order is undecided, since the lowest states are too close to rank with confidence.", "The gap depends on the order: in r²SCAN+U and on the same k-points, another state, with opposed spins and no net moment, has a gap that is 0.05 eV wider."]}, "run_times": {"this_property": ["Our DFT code, r²SCAN+U single point with Bader charges (68 atoms, 72 k-points, spin-polarised): 2.1 min on 16 vCPUs (AMD EPYC)."]}}